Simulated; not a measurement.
{"formula": "C26H12N4S2", "space_group": "P-1", "property": "refractive index and optical absorption", "method": {"name": "r²SCAN+rVV10 by independent particles, moved to HSE06's gap, without excitons, local fields, phonons or spin–orbit coupling", "program": "dft", "known_error": "In our tests on three crystals of molecules or rare-gas atoms the refractive index was 6 to 9% too high, partly because their relaxed cells are denser than the measured ones."}, "notes": ["Local fields, which are strong in a molecule or a molecular ion, would lower the index most along its bonds, and can halve the birefringence.", "The onsets rest on HSE06's gap, which is too narrow in such crystals, and leave out excitons, which lower a real edge and so take back much of that error, or reverse it. In our two tests, that gap lay 0.3 and 0.4 eV above the measured edge of absorption."], "caution": "The crystal's structure or ground state is in some doubt; see the notes after the results.", "values": {"refractive_index_at_long_wavelengths": 2.33, "electronic_permittivity": 5.61, "refractive_index_at_589_nm": 2.49, "refractive_index_at_589_nm_by_polarisation": {"at 49° from c": 4.45, "at 29° from a": 1.46, "at 34° from b": 2.19}, "birefringence_at_long_wavelengths": 0.996, "birefringence_at_589_nm": 2.994, "abbe_number": null, "onset_of_direct_absorption_at_1_per_μm_eV": 1.04, "onset_above_band_gap_eV": 0.03, "onset_of_direct_absorption_at_10_per_μm_eV": 1.63, "direct_absorption_at_589_nm_per_μm": 42, "efficiency_of_an_ideal_solar_cell_0.5_μm_thick_by_direct_absorption_percent": 26.9}, "structure": {"cell": {"a": 6.933, "b": 7.709, "c": 9.007, "alpha": 80.96, "beta": 89.17, "gamma": 87.55}, "sites": [["C", "2i", 0.0085, 0.4435, 0.3583], ["C", "2i", 0.0448, 0.6707, 0.5193], ["C", "2i", 0.056, 0.619, 0.3733], ["C", "2i", 0.1131, 0.7369, 0.2484], ["C", "2i", 0.1335, 0.6903, 0.103], ["C", "2i", 0.1557, 0.9121, 0.2595], ["C", "2i", 0.3046, 0.0285, 0.7457], ["C", "2i", 0.3133, 0.1021, 0.8783], ["C", "2i", 0.3529, 0.1247, 0.6088], ["C", "2i", 0.3706, 0.2725, 0.8769], ["C", "2i", 0.4146, 0.2965, 0.6039], ["C", "2i", 0.4219, 0.3695, 0.7394], ["C", "2i", 0.4742, 0.4205, 0.4804], ["H", "2i", 0.0148, 0.4028, 0.2485], ["H", "2i", 0.0792, 0.8036, 0.5315], ["H", "2i", 0.2577, 0.8952, 0.7528], ["H", "2i", 0.2744, 0.0248, 0.9844], ["H", "2i", 0.3434, 0.0709, 0.5051], ["H", "2i", 0.3739, 0.3283, 0.9799], ["N", "2i", 0.1551, 0.6562, 0.9829], ["N", "2i", 0.1898, 0.0566, 0.2662], ["S", "2i", 0.5005, 0.5841, 0.7106]], "relaxed_in": "r²SCAN+rVV10", "starting_structure": "a measured one from the Crystallography Open Database"}, "ground_state": {"method": "r²SCAN+rVV10", "program": "dft", "energy_above_hull_meV_per_atom": 312, "magnetic_order": "none"}, "notes_on_the_results": {"notes": ["Every transition is moved up by 0.42 eV, which makes the least direct gap 1.02 eV, as in HSE06. That is also its band gap, to within 0.02 eV.", "The transition across r²SCAN+rVV10's least direct gap, at Γ, is weak: its Kane energy 2|p|²/m is 0.09 eV, as a mean over polarisations. The first transition at that point whose mean Kane energy is 1 eV or more lies 0.91 eV higher.", "Some polarisation reaches 1 per μm at 1.02 eV, and each has done so by 3.09 eV. But they don't all reach it at once until 3.95 eV.", "Up to 8 eV, the mean ε₂, smoothed by 0.1 eV, has 7 peaks, of which the lowest in energy and the most prominent are 1.1 at 1.2 eV, 13 at 2.1 eV, 5.0 at 4.0 eV and 4.0 at 6.2 eV.", "Light of 589 nm lies above the direct gap, so the index there is the real part of a complex one, which we haven't tested and which can change fast with the wavelength. The mean index doesn't rise from 656 nm to 486, where it is 2.89 and 1.12, so it has no Abbe number.", "The mean indices, the absorption, its onsets and the efficiency are from n and k averaged over the three principal polarisations, whose permittivities are the eigenvalues of the complex tensor. The electronic permittivity is the mean of those eigenvalues in the static limit, and so needn't be the mean index squared. At 589 nm the three polarisations have indices of 0.67, 2.19 and 4.63, and coefficients 4πk/λ of 6.0, 0.12 and 119 per μm. The principal polarisations aren't all linear here, so their indices differ from those of linear ones, which give the birefringence. The onsets that are given for single polarisations are for linear ones, which needn't be these. Where the polarisations differ much, a real film or powder can be far from their mean, depending on its grains' size and orientation. Strong transitions at lower photon energies push at least one polarisation's ε₁ near or below zero there. Local fields and those transitions' lifetimes would move and weaken that resonance, so the values at this wavelength are only rough.", "Sunlight (AM1.5G) offers 47.6 mA/cm² above the band gap of 1.01 eV, of which a film 500 nm thick on a mirror, with no reflection at its front, absorbs 40.8. With only the radiative loss of a perfect absorber with that gap, a film's efficiency would be 26.9%.", "At photon energies where a polarisation has a negative ε₁ and an ε₂ under 0.05, it reflects light and hardly absorbs it, so its k counts as zero in the absorption, the onsets and the efficiency.", "The remaining notes are on the crystal's structure and ground state.", "Its volume ends 7% smaller than in the measured structure from which it began. The calculation leaves out thermal and zero-point expansion.", "In our tests on crystals of molecules, so narrow a gap in r²SCAN+rVV10 was typically 25 to 40% narrower than HSE06's, which may itself be too narrow."]}, "run_times": {"this_property": ["HSE06 single point with band energies (44 atoms, 36 k-points, bands at 6 k-points): 31 s on 32 vCPUs (Intel Xeon).", "r²SCAN+rVV10 single point with independent-particle optics (44 atoms, 80 k-points, 186 bands, k·p interpolation between the k-points): 50 s on 16 vCPUs (AMD EPYC).", "r²SCAN+rVV10 single point with independent-particle optics (44 atoms, 80 k-points, 1 k-point for the optics, 54 empty bands): 36 s on 16 vCPUs (AMD EPYC).", "Together these used 39 vCPU-minutes."]}}